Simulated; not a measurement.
{"formula": "ScAu2Sb", "space_group": "P4/mmm", "property": "orbital make-up of the electronic states", "method": {"name": "r²SCAN, with Löwdin's projections of the states", "program": "our DFT code", "known_error": "In our tests on 61 crystals, our DFT code and VASP agreed within 0.05 eV on a centre and 1 point on a share nine times in ten, but another choice of orbitals often changes a share by 10 to 60% of itself, and typically moves a centre by 0.1 eV, or by 0.3 for an early metal's d and 0.7 for a metal's p."}, "notes": ["Our DFT code projects the states on free atoms' orbitals, made orthogonal by Löwdin's method, and our own script averages over energy, so counts and shares are approximate.", "A shell's centre is the mean energy of the middle 80% of its filled states, over all its element's atoms, and its marks are the means around their 10% and 90% points. Its count includes its share of the bonds, so a formally empty shell has one too.", "Energies are from the Fermi level, and states are counted down to −12 eV, or −17 for Sc 3d, Sb 5s and Sb 5p. A shell may have gaps between its marks, so its centre is a mean and needn't be a level. Weight in a distant band can pull a mark far out, and the centre too.", "Densities of states are of both spins, and are converged to about 5%, except beside narrow peaks and in dips. Those at the Fermi level are averaged over about 0.1 eV, so beside a steep edge they take in its tail.", "The rest of the states lies in shells that aren't named, such as most elements' outer s, or in no orbital, as between the atoms. Most metals' empty p shells aren't projected on, so their neighbours' counts and shares take in part of that weight.", "The d shell of Sc is wide enough to take in part of the neighbours' states, so its weight in the filled states and at the Fermi level can be too high.", "These states are calculated without spin–orbit coupling, which would split Au 5d and Sb 5p."], "structure": {"cell": {"a": 4.142, "c": 4.634}, "sites": [["Sc", "1a", 0, 0, 0], ["Au", "2e", 0, 0.5, 0.5], ["Sb", "1c", 0.5, 0.5, 0]], "relaxed_in": "r²SCAN", "starting_structure": "a calculated one from the Alexandria database"}, "values": {"filled_shells": {"Sc 3d": {"electrons_per_atom": 2.0, "centre_eV": -2.44, "lower_mark_eV": -6.7, "upper_mark_eV": -0.3}, "Au 5d": {"electrons_per_atom": 9.7, "centre_eV": -4.66, "lower_mark_eV": -6.0, "upper_mark_eV": -2.9}, "Sb 5s": {"electrons_per_atom": 1.7, "centre_eV": -9.83, "lower_mark_eV": -11.1, "upper_mark_eV": -3.7}, "Sb 5p": {"electrons_per_atom": 3.7, "centre_eV": -3.72, "lower_mark_eV": -6.6, "upper_mark_eV": -1.0}}, "states_at_the_fermi_level_per_eV_per_atom": 0.41, "mean_states_per_eV_per_atom_in_ranges_from_the_fermi_level": {"−1.5 to 0 eV": 0.44, "−0.3 to 0 eV": 0.44, "0 to 0.3 eV": 0.33, "0 to 1.5 eV": 0.49}, "shares_at_the_fermi_level_percent": {"Sc 3d": 49, "Au 5d": 14, "Sb 5p": 13, "Sb 5s": 1, "the rest": 23}, "states_at_the_fermi_level_per_eV_per_atom_of_its_element": {"Sc 3d": 0.81, "Au 5d": 0.11, "Sb 5s": 0.014, "Sb 5p": 0.21}}, "ground_state": {"method": "r²SCAN", "program": "our DFT code", "energy_above_hull_meV_per_atom": 129, "magnetic_order": "none"}, "notes_on_the_results": {"notes": ["Within 1.5 eV of the Fermi level the density of states, per eV and atom and averaged over about 0.1 eV, is highest (0.80) at the upper end of that range. Within 1.5 eV of the Fermi level it is lowest (0.29) at +0.35 eV."]}, "run_times": {"this_property": ["Our DFT code, r²SCAN single point with density of states (4 atoms, 648 k-points, 3,584-point k-mesh for the density of states): 31 s on 4 vCPUs (AMD EPYC)."]}}